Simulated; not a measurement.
{"property": "core-level binding energies and their shifts (XPS)", "surface": "bare Si(100), with buckled dimers (p(2×2))", "species": "Cl2 (chlorine), after a reaction on the surface. It is split into 2 × Cl (bonded to the surface's Si). Within the adsorbate 1 Cl–Cl bond opened.", "structure_from": "r²SCAN+rVV10 in our DFT code relaxed it, after a search with a learned potential. That search was for the whole adsorbate and met this product on the way, so other products may lie lower, and the barrier to it wasn't calculated. In that functional it lies at -5.67 eV from the clean slab and the free adsorbate.", "series": ["Core levels of the products of the adsorption of the halogens on bare Si(100), with buckled dimers (p(2×2)), changing the halogen", "Core levels of the products of the adsorption of chlorinating gases on bare Si(100), with buckled dimers (p(2×2)), changing the gas", "Core levels of the products of the adsorption of Cl2 on the bare (100) faces of group IV, changing the crystal", "Core levels of the products of the adsorption of Cl2 on Si(100), changing how the surface is ended"], "slab": "The slab was cut from the bulk crystal, with 7 atomic layers and an H-capped back. The lowest 2 layers and their H are held. Here its cell has 56 Si, 16 H and 2 Cl in all, on 1.18 nm², which makes 0.85 of the added species per nm². The p(2×2) buckling stands in for the real face's closely related c(4×2).", "definition": "A binding energy is the energy that takes one electron out of that atom's core shell, with the other electrons relaxed and the nuclei held, as in the main line of an X-ray photoelectron spectrum (XPS). It counts from the clean face's vacuum level, with the substrate's own lines held where they are on the clean face, as spectra are aligned in practice. A measured spectrum counts from the sample's Fermi level, and so lies several eV lower, so it's the distances between the lines here, the substrate's included, that compare with one. A shift is this line less the other, so that a positive one is a higher binding energy. Its initial-state part is the change in the depth of the shell's Kohn–Sham level without a hole, and its final-state part is the rest, which is negative where the hole is better screened. Satellites, multiplets and vibrations are left out.", "method": "Plane-wave PAW DFT in VASP 6.6.1, in r²SCAN, HSE06 and PBEsol, all on that one structure, with a cutoff of 450 eV, real-space projectors, Gaussian smearing of 0.05 eV, a shifted 2×2 mesh, and the Coulomb kernel cut off across the vacuum. The PAW files are Si_GW, H and Cl_GW. Each energy is the difference of two self-consistent total energies, with and without the hole (ΔSCF). The hole is spherical and has no spin, and the rest of the core is frozen. The runs have no spin. The electron leaves the slab. Our own classical correction turns the thin slab, with a hole in every cell, into a thick solid with one hole. It treats the hole as a charge in a layered dielectric (after Komsa and Pasquarello, Phys. Rev. Lett. 110, 095505, 2013), whose permittivity is the slab's own answer to a field in r²SCAN. With a hole the bands' fillings are held, with few or no empty bands, so VASP's warnings of too few bands and of their order are expected. The energy is minimised until a step gains under 3 meV, or for at most 16 steps (twice, if those still gain over 30), in PBEsol from the ground state's orbitals, and then in each other functional from the last one's. That aims at the state which grows out of the ground state, though where the hole pulls an empty level down, electrons can drift into it. HSE06 took one point of that mesh, plus r²SCAN's change from there to the whole mesh. Charges are Bader's, from critic2, and count the hole's own. They're only a rough guide to a shift, since a hole makes its atom's basin swell, and the border between two atoms of one element moves easily. So a species' gain of Bader electrons overstates what the hole draws from the slab, most of all where its atom is bonded to the surface. A bond here is a distance within about 0.4 Å of the sum of two covalent radii.", "scale": "The calculation gives only differences, so each functional is made to match one measured line of each element, which no shift depends on: Cl 2p3/2 at 207.39 eV in HCl gas (as given by Beach, 1985); Si 2p3/2 at 107.1 eV in SiH4 gas (our estimate from the 107.3 eV that Ozaki et al., 2016 give for Si 2p, which we take for the doublet's centre).", "known_errors": "Our lab check was on bare and ended faces of Si, Ge, diamond and SiC, small organic molecules on Si and Ge, and bare III–V faces. r²SCAN missed 31 measured shifts between two lines of one element in one sample by 0.12 eV on average, or 25% of their mean size (HSE06 by 0.12 eV and PBEsol by 0.14 eV), and by 0.6 at most, and had the right sign in 24 of the 25 of 0.2 eV or more. It missed 6 distances between lines of unlike elements by 0.17 eV on average, or 0.06% (HSE06 by 0.16 eV and PBEsol by 0.24 eV), and by 0.3 at most. In a change of those from one species or surface to another it missed by 0.23 eV, or 25% of the changes' mean size. That met our own marks. On the molecules by which we chose the PAW files, r²SCAN's shifts differed on average from those of all-electron PySCF, whose whole core relaxes, by 0.09 eV for Cl (3%; 7 molecules; 0.03 eV in the final-state part alone) and 0.18 eV for Si (7%; 6 molecules; 0.11 eV in the final-state part alone). In tests on a few insulators and semiconductors, a line moved by 0.03 eV on average and 0.16 at most with the holes twice as far apart, at the same coverage (21 holes, in PBEsol); by 0.03 eV on average and 0.10 at most with a thicker slab (9 holes, in PBEsol); by 0.01 eV on average and 0.08 at most with a finer k-mesh (15 holes, in PBEsol); by 0.03 eV on average and 0.13 at most with a cutoff of 600 eV and exact projectors (9 holes, in r²SCAN). No shift of a surface species from a free molecule was checked against measurements, and such a one also has the error of the face's vacuum level. The lines are for this coverage, and include the field of the species in the other cells. In three PBEsol tests outside metals, a quarter of the coverage moved a line by 0.14 to 0.37 eV, or 14 to 27% of the species' change to the vacuum level. A line also depends on its structure: bonds 0.02 Å shorter moved one molecule's Hf 4f by 0.22 eV.", "substrate": {"about": "Its own lines are of a hole on one atom near the clean slab's middle, which is only 4 Å under its outermost atoms, moved by their initial-state shifts to the mean of that element's atoms there.", "binding_energy_eV": {"Si 2p3/2": {"r²SCAN": 104.24, "HSE06": 104.29, "PBEsol": 104.34}}, "standard_deviation_of_those_atoms'_levels_in_r²SCAN_eV": {"Si": 0.17}, "electronic_permittivity_in_the_slab's_middle_in_r²SCAN": 12.5, "change_of_the_vacuum_level_from_the_clean_face's_in_r²SCAN_eV": 0.24}, "lines": [{"line": "Cl 2p3/2", "atom": "Cl1", "which_is": "Cl, bonded to Si of the surface", "atoms_like_it_with_itself": 2, "bond_lengths_ang": {"surface Si": [2.07]}, "height_over_the_clean_face's_outermost_heavy_atom_ang": 1.6, "binding_energy_eV": {"r²SCAN": 203.97, "HSE06": 203.91, "PBEsol": 203.92}, "shifts": [{"from": "free Cl2's Cl bonded to Cl", "eV": {"r²SCAN": -3.95, "HSE06": -3.98, "PBEsol": -3.99}, "initial-state_part_in_r²SCAN_eV": -1.39, "final-state_part_in_r²SCAN_eV": -2.56}], "in_r²SCAN": {"bader_charge_without_and_with_the_hole_e": [-0.76, -0.02], "species'_gain_of_bader_electrons_with_the_hole": 0.25, "range_of_the_like_atoms'_initial-state_shifts_from_this_one_eV": [0.0, 0.17], "correction_for_the_hole's_images_already_included_eV": 2.58}}, {"line": "Si 2p3/2", "atom": "Si2", "which_is": "surface Si bonded to 3 Si, and to Cl of the species", "atoms_like_it_with_itself": 2, "bond_lengths_ang": {"Si": [2.36, 2.36, 2.41], "species Cl": [2.07]}, "height_over_the_clean_face's_outermost_heavy_atom_ang": -0.3, "binding_energy_eV": {"r²SCAN": 105.02, "HSE06": 105.09, "PBEsol": 105.05}, "shifts": [{"from": "the substrate's own line", "eV": {"r²SCAN": 0.78, "HSE06": 0.79, "PBEsol": 0.71}, "initial-state_part_in_r²SCAN_eV": 0.55, "final-state_part_in_r²SCAN_eV": 0.23}], "in_r²SCAN": {"bader_charge_without_and_with_the_hole_e": [0.7, -0.5], "range_of_the_like_atoms'_initial-state_shifts_from_this_one_eV": [0.0, 0.27], "correction_for_the_hole's_images_already_included_eV": 2.33}}], "agreement_of_the_functionals": {"shifts_whose_sign_they_agree_on": 2, "shifts_whose_sign_they_disagree_on": 0, "their_mean_span": "0.06 eV, or 3% of the shifts' mean size"}, "clean_face's_top_atoms'_binding_energies_in_r²SCAN_eV": ["Si bonded to 3 Si, 0.0 Å deep: 103.74", "Si bonded to 4 Si, 1.5 Å deep: 104.27", "Si bonded to 3 Si, 0.7 Å deep: 104.46"], "structure": {"about": "In Å, with z along the outward normal. The atoms with lines are numbered, and the rest of the species and the slab's nearest atoms follow.", "cell_ang": [[10.872, 0.0, 0.0], [0.0, 10.872, 0.0], [0.0, 0.0, 21.0]], "atoms": ["Cl1 0.00 0.00 0.00", "Si2 -0.49 0.49 -1.95", "Cl -2.73 2.73 0.00", "Si -2.20 2.20 -1.93", "Si -1.51 -1.29 -3.11", "Si 1.29 1.51 -3.11", "Si -2.71 0.02 -4.64", "Si -0.02 2.71 -4.64"]}, "run_times": ["the ground state of a slab in VASP, in PBEsol and then r²SCAN, with its answer to a field (74 atoms): 364 s on 16 vCPUs (AMD EPYC).", "the ground state of a slab in VASP, in PBEsol and then r²SCAN and then HSE06 (74 atoms): 334 s on 16 vCPUs (AMD EPYC).", "a core hole of a slab in VASP, in PBEsol and then r²SCAN, 2 runs (74 atoms): 141 to 271 s each on 16 vCPUs (AMD EPYC, Intel Xeon).", "a core hole of a slab in VASP, in PBEsol and then r²SCAN and then HSE06, 2 runs (74 atoms): 206 to 386 s each on 16 vCPUs (AMD EPYC, Intel Xeon)."]}